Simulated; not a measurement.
{"formula": "Rb2LiCrS4", "space_group": "Fddd", "property": "band gap", "method": {"name": "HSE06, without phonons or spin–orbit coupling", "program": "dft", "known_error": "In our tests on 44 magnetic insulators of 3d metals, HSE06 missed the measured gap, mostly an edge of absorption, by 0.7 eV on average, and was usually too wide."}, "notes": ["The least direct gap is taken within one spin.", "HSE06's band edges were sought on its k-mesh, at points where the ground state's bands lie at or near their edges, and where its own levels pointed to a narrower gap. So a place that symmetry doesn't fix is usually taken from those bands, and is only rough.", "HSE06 can open a false gap in a magnetic chalcogenide, pnictide or intermetallic compound of V, Cr, Fe, Co or Ni that is really a metal, or make a real gap far too wide: in one of our tests three times the measured one.", "Coordinates of k are in the reciprocal axes of the conventional cell.", "The remaining notes are on the crystal's structure and ground state.", "Without a U, r²SCAN+rVV10 can turn an insulating sulfide or selenide with moments into a metal, as r²SCAN did GaV₄S₈ in our tests, though most such metals had no gap in HSE06 either.", "r²SCAN+rVV10 can give a metal moments that are too large, or that the real one lacks, and can choose the wrong order."], "structure": {"origin_choice": 2, "cell": {"a": 5.665, "b": 12.78, "c": 23.276}, "sites": [["Rb", "16g", 0.125, 0.125, 0.3013], ["Li", "8a", 0.125, 0.125, 0.125], ["Cr", "8b", 0.125, 0.125, 0.625], ["S", "32h", 0.094, 0.2791, 0.8229]], "relaxed_in": "r²SCAN+rVV10", "starting_structure": "a calculated one from the Alexandria database"}, "values": {"band_gap_eV": 1.03, "gap_type": "indirect", "valence_top_at": "near k = (0.53, 0, 0.67)", "conduction_bottom_at": "Γ", "least_direct_gap_eV": 1.21, "least_direct_gap_at": "Γ"}, "ground_state": {"method": "r²SCAN+rVV10", "program": "dft", "energy_above_hull_meV_per_atom": 89, "band_gap_eV": 0.0, "magnetic_order": "ferromagnetic"}, "notes_on_the_results": {"notes": ["Both edges belong to the majority spin.", "The structure was relaxed as a metal's, since r²SCAN+rVV10 leaves it no gap."]}, "run_times": {"this_property": ["HSE06 single point with band energies (16 atoms, 75 k-points, bands at 8 k-points, spin-polarised): 2.7 min on 32 vCPUs (Intel Xeon)."]}}